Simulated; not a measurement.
{"formula": "Ba2InSbTe5", "space_group": "Pnma", "property": "a calculation that gave no result", "of": {"calculation": "the electrons' response", "settings": {"functional": "hse06"}}, "method": {"name": "the electrons' response in HSE06, for the crystal as relaxed in r²SCAN+rVV10", "program": "dft"}, "notes": ["The remaining notes are on the crystal's structure and ground state.", "Without spin–orbit coupling, a narrow gap in r²SCAN+rVV10 of a compound of Sb, Te, Hg or Tl can be too wide as well as too narrow."], "structure": {"cell": {"a": 13.925, "b": 4.596, "c": 20.345}, "sites": [["Ba", "4c", 0.0509, 0.25, 0.1337], ["Ba", "4c", 0.4268, 0.25, 0.1251], ["In", "4c", 0.3228, 0.25, 0.8178], ["Sb", "4c", 0.2683, 0.25, 0.4655], ["Te", "4c", 0.092, 0.25, 0.9628], ["Te", "4c", 0.2595, 0.25, 0.6055], ["Te", "4c", 0.2904, 0.25, 0.2936], ["Te", "4c", 0.3965, 0.25, 0.9487], ["Te", "4c", 0.4992, 0.25, 0.7554]], "relaxed_in": "r²SCAN+rVV10", "starting_structure": "a measured one from the Crystallography Open Database"}, "ground_state": {"method": "r²SCAN+rVV10", "program": "dft", "energy_above_hull_meV_per_atom": 0, "magnetic_order": "none"}, "notes_on_the_results": {"notes": ["It was stopped before it finished."]}, "run_times": {"this_calculation": ["HSE06 single point (36 atoms, 8 k-points): 58 s on 16 vCPUs (AMD EPYC).", "HSE06 DFPT permittivity and Born charges with their ground state, unfinished (36 atoms, 8 k-points): 10 h on 32 vCPUs (Intel Xeon).", "Together these used 320 vCPU-hours."]}}